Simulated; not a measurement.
{"material": "amorphous Hf₀.₈Ti₀.₂O₁.₄₅N₀.₃₆ on Ge", "family": "amorphous insulators on silicon, germanium and other cubic channels", "design": {"channel": "Ge", "host": "Hf", "guest": "Ti", "share": 0.2, "nitrogen": 0.2}, "what": "one periodic stack of amorphous Hf₀.₈Ti₀.₂O₁.₄₅N₀.₃₆ and Ge(001), with two interfaces", "formula": "Hf36Ti9Ge88N20O76", "method": "A stack is periodic, with two abrupt interfaces on Ge(001), and has no native oxide, interlayer, hydrogen or fixed charge. The insulator has just enough extra anions to take the electrons of the faces' cut bonds. The insulator was melted and quenched between the faces by the learned potential PET-MAD, with every mass set to 25 u, under restraints that keep the channel whole, its back bonds free of anions, the anions apart and the film unpolarised. Then r²SCAN relaxed it for up to about eight steps at one k-point, with the channel's inner planes held, and lined up the two sides by the potentials at their atoms. The insulator's edges are medians over 6 cells of the glass alone, which PET-MAD quenched and r²SCAN relaxed. They are from PBE0 with 1/ε∞ of exact exchange, in one snapshot of PET-MAD's zero-point and 300 K vibrations. The channel's edges are HSE06's at r²SCAN's lattice, with the valence edge raised as spin–orbit coupling raises r²SCAN's. The code is our DFT code, but for the channel's lattice and spin–orbit shift and the glass's ε∞, which are VASP's.", "check_against_measurements": {"summary": "This method failed its check, against internal photoemission from one group on 12 channels and photoemission from seven groups on silicon. Between channels, a change in the insulator's conduction edge over the channel's valence edge was 0.68 eV off (root mean square), where 0.5 was allowed and predicting no change gives 0.70. A change of insulator was 0.69 eV off for electrons, against 0.64, and 0.87 for holes, against 0.92. Without silica, both were about twice as far off as predicting no change. Against internal photoemission, the conduction edges of insulators other than silica lay 0.5 eV too low on silicon, on average, and 0.5 eV too high on germanium. Barriers for holes were 0.7 eV too high on average, and Al₂O₃'s and HfO₂'s on silicon 0.9 to 2.3 eV too high. Nine of the alloy channels weren't compared, SiGe among them. The channel's gap, which the barrier for electrons subtracts, is unchecked, as are the density, the permittivity and the bonds.", "properties": {}}, "caveats": ["The potential feels no long-range field, and it sets where the ions near the interface end up, and so the interface's dipole. Melting eight pairs again in r²SCAN moved their mean barriers by up to 0.7 eV, and the standard errors leave that out.", "A stack has a gap if r²SCAN gives it over 0.3 eV at its one k-point. The others are averaged in, and the mean is unsound if they are the majority.", "By our own rule, a cell is partly crystallised if its cations' strongest Bragg peak is over half a perfect crystal's. Glassy ones have 0.15 to 0.4 of it, and some lie between.", "The hybrid's gaps of these glasses can miss those of real films by about 2 eV either way. Silica's is 9.9 eV against a measured 8.9 (Afanas'ev and Stesmans, 2000)."], "against_photoemission": "This very pair wasn't compared. In the check's HfO₂ on Ge, the insulator's conduction edge over the channel's valence edge is 0.52 eV above one group's measured value, and the barrier for holes is within 0.1 eV of what follows from that group's gap of the insulator. Nitrogen moves the valence edge, and this design may miss by another amount.", "this_stack": {"electron_barrier_ev": 1.521, "hole_barrier_ev": 2.333, "r2scan_gap_at_one_k_point_ev": 0.431}, "mean_of_all_stacks": {"electron_barrier_ev": 1.521, "hole_barrier_ev": 2.332, "percent_with_a_gap": 80.0}, "partly_crystallised": false, "strongest_bragg_peak_of_the_cations": 0.22, "mean_atom_of_the_channel_faces": {"bonds_to_insulator_anions": 1.875, "bonds_to_insulator_cations": 0.062, "bonds_along_the_face": 0.0, "share_with_under_four_bonds": 0.125}, "largest_force_left_ev_angstrom": 0.131, "quench_ps": 14.1, "structure_from_learned_potential": {"lattice_angstrom": [[11.361, 0.0, 0.0], [0.0, 11.361, 0.0], [0.0, 0.0, 32.032]], "sites_fractional": [["Ge", 0.0396, 0.035, 0.4457], ["Ge", 0.2589, 0.2338, 0.4477], ["Ge", 0.0353, 0.5241, 0.4499], ["Ge", 0.2498, 0.7292, 0.4503], ["Ge", 0.5371, 0.019, 0.4391], ["Ge", 0.7443, 0.2364, 0.4361], ["Ge", 0.5633, 0.5116, 0.4476], ["Ge", 0.746, 0.7368, 0.4502], ["Ge", 0.1373, 0.3757, 0.4045], ["Ge", 0.3843, 0.1242, 0.3989], ["Ge", 0.1373, 0.8733, 0.4046], ["Ge", 0.3951, 0.6202, 0.407], ["Ge", 0.6329, 0.374, 0.3938], ["Ge", 0.8912, 0.1254, 0.398], ["Ge", 0.6389, 0.8668, 0.3994], ["Ge", 0.8908, 0.6347, 0.4037], ["Ge", 0.0083, 0.2583, 0.3559], ["Ge", 0.254, 0.9991, 0.3567], ["Ge", 0.0073, 0.7575, 0.3566], ["Ge", 0.2588, 0.5028, 0.3586], ["Ge", 0.4998, 0.2526, 0.3536], ["Ge", 0.7587, 1.0, 0.3556], ["Ge", 0.5028, 0.7499, 0.3568], ["Ge", 0.7616, 0.5083, 0.3559], ["Ge", 0.125, 0.125, 0.3103], ["Ge", 0.375, 0.375, 0.3103], ["Ge", 0.125, 0.625, 0.3103], ["Ge", 0.375, 0.875, 0.3103], ["Ge", 0.625, 0.125, 0.3103], ["Ge", 0.875, 0.375, 0.3103], ["Ge", 0.625, 0.625, 0.3103], ["Ge", 0.875, 0.875, 0.3103], ["Ge", 0.0, 0.0, 0.266], ["Ge", 0.25, 0.25, 0.266], ["Ge", 0.0, 0.5, 0.266], ["Ge", 0.25, 0.75, 0.266], ["Ge", 0.5, 0.0, 0.266], ["Ge", 0.75, 0.25, 0.266], ["Ge", 0.5, 0.5, 0.266], ["Ge", 0.75, 0.75, 0.266], ["Ge", 0.125, 0.375, 0.2217], ["Ge", 0.375, 0.125, 0.2217], ["Ge", 0.125, 0.875, 0.2217], ["Ge", 0.375, 0.625, 0.2217], ["Ge", 0.625, 0.375, 0.2217], ["Ge", 0.875, 0.125, 0.2217], ["Ge", 0.625, 0.875, 0.2217], ["Ge", 0.875, 0.625, 0.2217], ["Ge", 0.0, 0.25, 0.1773], ["Ge", 0.25, 0.0, 0.1773], ["Ge", 0.0, 0.75, 0.1773], ["Ge", 0.25, 0.5, 0.1773], ["Ge", 0.5, 0.25, 0.1773], ["Ge", 0.75, 0.0, 0.1773], ["Ge", 0.5, 0.75, 0.1773], ["Ge", 0.75, 0.5, 0.1773], ["Ge", 0.125, 0.125, 0.133], ["Ge", 0.375, 0.375, 0.133], ["Ge", 0.125, 0.625, 0.133], ["Ge", 0.375, 0.875, 0.133], ["Ge", 0.625, 0.125, 0.133], ["Ge", 0.875, 0.375, 0.133], ["Ge", 0.625, 0.625, 0.133], ["Ge", 0.875, 0.875, 0.133], ["Ge", 0.9988, 0.0012, 0.0911], ["Ge", 0.2469, 0.2543, 0.0895], ["Ge", 0.0014, 0.4999, 0.0843], ["Ge", 0.2488, 0.7446, 0.0873], ["Ge", 0.504, 0.9994, 0.0905], ["Ge", 0.7545, 0.2469, 0.089], ["Ge", 0.4983, 0.5026, 0.087], ["Ge", 0.7473, 0.7521, 0.0846], ["Ge", 0.1381, 0.3776, 0.0397], ["Ge", 0.3712, 0.12, 0.0512], ["Ge", 0.1191, 0.8773, 0.0479], ["Ge", 0.3755, 0.6268, 0.0395], ["Ge", 0.6211, 0.3629, 0.0457], ["Ge", 0.886, 0.1269, 0.045], ["Ge", 0.6224, 0.8894, 0.0408], ["Ge", 0.874, 0.6279, 0.0373], ["Ge", 0.0401, 0.216, 0.9998], ["Ge", 0.2583, 0.9909, 0.0063], ["Ge", 0.9755, 0.795, 0.9984], ["Ge", 0.2907, 0.4682, 0.9916], ["Ge", 0.4832, 0.2398, 0.0035], ["Ge", 0.7692, 0.0102, 0.996], ["Ge", 0.458, 0.799, 0.0006], ["Ge", 0.7581, 0.4694, 0.0031], ["O", 0.1615, 0.4177, 0.633], ["Hf", 0.2131, 0.5881, 0.7653], ["O", 0.8644, 0.6011, 0.8452], ["N", 0.6978, 0.6039, 0.7316], ["Ti", 0.9672, 0.0129, 0.8507], ["O", 0.2377, 0.8782, 0.7206], ["Hf", 0.5965, 0.7665, 0.9046], ["Hf", 0.8507, 0.9421, 0.754], ["Hf", 0.8787, 0.9165, 0.5333], ["O", 0.7955, 0.9539, 0.8239], ["N", 0.768, 0.0527, 0.5542], ["O", 0.0232, 0.9984, 0.9065], ["O", 0.3415, 0.2787, 0.4916], ["N", 0.1556, 0.6156, 0.4737], ["Hf", 0.3382, 0.3222, 0.915], ["O", 0.4532, 0.8492, 0.7082], ["Hf", 0.8117, 0.1942, 0.7997], ["O", 0.2327, 0.9319, 0.7971], ["O", 0.5112, 0.154, 0.9565], ["Hf", 0.6037, 0.0855, 0.7427], ["N", 0.0069, 0.9212, 0.7124], ["O", 0.6442, 0.1292, 0.8074], ["O", 0.1136, 0.1172, 0.8484], ["O", 0.814, 0.3639, 0.7138], ["Hf", 0.1393, 0.5626, 0.5369], ["O", 0.0772, 0.466, 0.8381], ["Ti", 0.3109, 0.7584, 0.8592], ["Hf", 0.6587, 0.4296, 0.7445], ["Hf", 0.3505, 0.7374, 0.6717], ["O", 0.5172, 0.0928, 0.6896], ["O", 0.1937, 0.1098, 0.6734], ["Ti", 0.1613, 0.9577, 0.6739], ["Hf", 0.3142, 0.0476, 0.8451], ["O", 0.8797, 0.2461, 0.6194], ["Ti", 0.9788, 0.3713, 0.7335], ["Hf", 0.5589, 0.5351, 0.638], ["O", 0.4491, 0.685, 0.8791], ["N", 0.9892, 0.2403, 0.9469], ["N", 0.3913, 0.3454, 0.9779], ["O", 0.2298, 0.6976, 0.5566], ["O", 0.4889, 0.0821, 0.8661], ["O", 0.6381, 0.7733, 0.8378], ["O", 0.7224, 0.5492, 0.6259], ["Hf", 0.5098, 0.6293, 0.8195], ["O", 0.8153, 0.3383, 0.4685], ["Hf", 0.9087, 0.4477, 0.8183], ["O", 0.8648, 0.8943, 0.9798], ["O", 0.0117, 0.253, 0.6939], ["O", 0.9348, 0.6027, 0.6701], ["Ti", 0.0886, 0.5462, 0.6623], ["O", 0.0953, 0.7199, 0.7664], ["Hf", 0.8105, 0.5443, 0.9061], ["Hf", 0.8582, 0.6333, 0.6029], ["O", 0.3648, 0.5748, 0.6365], ["O", 0.063, 0.7791, 0.9538], ["Ti", 0.0986, 0.8259, 0.901], ["N", 0.2502, 0.4791, 0.9375], ["O", 0.805, 0.045, 0.6584], ["Hf", 0.7881, 0.4708, 0.5093], ["O", 0.295, 0.1443, 0.9047], ["O", 0.1655, 0.6841, 0.658], ["N", 0.9891, 0.2944, 0.7868], ["Hf", 0.8327, 0.213, 0.6758], ["O", 0.3202, 0.6457, 0.7234], ["O", 0.878, 0.1486, 0.8602], ["O", 0.4509, 0.3588, 0.8722], ["N", 0.5545, 0.1995, 0.5536], ["O", 0.8308, 0.8018, 0.6109], ["O", 0.6382, 0.5376, 0.8695], ["Hf", 0.4618, 0.3343, 0.5328], ["O", 0.7512, 0.3649, 0.5548], ["O", 0.6596, 0.2469, 0.6464], ["O", 0.9975, 0.9795, 0.7924], ["O", 0.9725, 0.9965, 0.4923], ["O", 0.6601, 0.2373, 0.8896], ["Hf", 0.6126, 0.3789, 0.8484], ["O", 0.8208, 0.6098, 0.5458], ["N", 0.3096, 0.2043, 0.8103], ["O", 0.7826, 0.8251, 0.494], ["O", 0.158, 0.1019, 0.9789], ["Hf", 0.826, 0.2564, 0.9205], ["O", 0.793, 0.8127, 0.7008], ["O", 0.2336, 0.9081, 0.8823], ["Ti", 0.1075, 0.8789, 0.7605], ["O", 0.8462, 0.3851, 0.8757], ["O", 0.5364, 0.6975, 0.6626], ["N", 0.3276, 0.6797, 0.8075], ["Hf", 0.4952, 0.2569, 0.6751], ["O", 0.9833, 0.488, 0.5029], ["Hf", 0.1513, 0.2926, 0.8227], ["Hf", 0.1921, 0.2895, 0.6787], ["Hf", 0.5911, 0.9641, 0.8285], ["Hf", 0.3928, 0.3235, 0.7753], ["O", 0.0139, 0.8259, 0.5573], ["Hf", 0.8644, 0.6529, 0.7277], ["Hf", 0.7337, 0.2183, 0.5859], ["O", 0.563, 0.4252, 0.4956], ["O", 0.6657, 0.9161, 0.754], ["Ti", 0.5901, 0.1038, 0.9121], ["N", 0.5223, 0.4578, 0.7943], ["N", 0.1189, 0.4597, 0.7127], ["O", 0.7652, 0.7192, 0.9061], ["O", 0.9727, 0.5547, 0.926], ["N", 0.7684, 0.4132, 0.9521], ["O", 0.5512, 0.4327, 0.6875], ["N", 0.7944, 0.1165, 0.7419], ["Hf", 0.1202, 0.5232, 0.8977], ["O", 0.1494, 0.1332, 0.4656], ["O", 0.7457, 0.1024, 0.9493], ["Hf", 0.3776, 0.851, 0.7673], ["O", 0.5245, 0.7344, 0.7703], ["O", 0.9718, 0.8382, 0.8614], ["O", 0.6255, 0.9395, 0.8968], ["O", 0.2515, 0.4238, 0.7883], ["N", 0.6857, 0.597, 0.4688], ["O", 0.1671, 0.3202, 0.8864], ["O", 0.4713, 0.0052, 0.7778], ["Hf", 0.8921, 0.904, 0.6564], ["Hf", 0.1183, 0.144, 0.9142], ["N", 0.3535, 0.8966, 0.9773], ["O", 0.3481, 0.2976, 0.6376], ["Ti", 0.3188, 0.4423, 0.6088], ["O", 0.5536, 0.2668, 0.7404], ["O", 0.4233, 0.8847, 0.8368], ["O", 0.0425, 0.6035, 0.5937], ["O", 0.0535, 0.9251, 0.6305], ["O", 0.4814, 0.4335, 0.5897], ["O", 0.9322, 0.5208, 0.7615], ["O", 0.5001, 0.9603, 0.4896], ["O", 0.3338, 0.2948, 0.7166], ["Hf", 0.1321, 0.7773, 0.5985], ["Hf", 0.6156, 0.0658, 0.5197], ["N", 0.173, 0.6887, 0.8814], ["Hf", 0.8209, 0.7715, 0.8394], ["O", 0.2682, 0.8665, 0.6363], ["O", 0.2655, 0.4453, 0.5543], ["N", 0.7455, 0.3608, 0.7995], ["Hf", 0.6144, 0.7665, 0.717], ["N", 0.6473, 0.128, 0.4608], ["O", 0.5499, 0.7352, 0.9616], ["O", 0.8593, 0.7653, 0.778]]}, "structure_after_r2scan": {"lattice_angstrom": [[11.361, 0.0, 0.0], [0.0, 11.361, 0.0], [0.0, 0.0, 32.032]], "sites_fractional": [["Ge", 0.0274, 0.0229, 0.4431], ["Ge", 0.2453, 0.2245, 0.4459], ["Ge", 0.0358, 0.5257, 0.4486], ["Ge", 0.2524, 0.7388, 0.4643], ["Ge", 0.5275, 0.0156, 0.4381], ["Ge", 0.7325, 0.2326, 0.4358], ["Ge", 0.5465, 0.516, 0.4458], ["Ge", 0.7345, 0.7326, 0.4507], ["Ge", 0.1329, 0.3743, 0.4035], ["Ge", 0.377, 0.1206, 0.3975], ["Ge", 0.1405, 0.8615, 0.4044], ["Ge", 0.3793, 0.6302, 0.4061], ["Ge", 0.6246, 0.3753, 0.3931], ["Ge", 0.882, 0.1232, 0.3965], ["Ge", 0.6309, 0.8635, 0.3989], ["Ge", 0.8863, 0.635, 0.404], ["Ge", 0.0045, 0.2553, 0.3557], ["Ge", 0.2474, 0.9947, 0.356], ["Ge", 0.0055, 0.7563, 0.3565], ["Ge", 0.2572, 0.5024, 0.3585], ["Ge", 0.4961, 0.2498, 0.3535], ["Ge", 0.7529, 0.9961, 0.3553], ["Ge", 0.4977, 0.7461, 0.356], ["Ge", 0.7587, 0.5065, 0.3563], ["Ge", 0.125, 0.125, 0.3103], ["Ge", 0.375, 0.375, 0.3103], ["Ge", 0.125, 0.625, 0.3103], ["Ge", 0.375, 0.875, 0.3103], ["Ge", 0.625, 0.125, 0.3103], ["Ge", 0.875, 0.375, 0.3103], ["Ge", 0.625, 0.625, 0.3103], ["Ge", 0.875, 0.875, 0.3103], ["Ge", 0.0, 0.0, 0.266], ["Ge", 0.25, 0.25, 0.266], ["Ge", 0.0, 0.5, 0.266], ["Ge", 0.25, 0.75, 0.266], ["Ge", 0.5, 0.0, 0.266], ["Ge", 0.75, 0.25, 0.266], ["Ge", 0.5, 0.5, 0.266], ["Ge", 0.75, 0.75, 0.266], ["Ge", 0.125, 0.375, 0.2217], ["Ge", 0.375, 0.125, 0.2217], ["Ge", 0.125, 0.875, 0.2217], ["Ge", 0.375, 0.625, 0.2217], ["Ge", 0.625, 0.375, 0.2217], ["Ge", 0.875, 0.125, 0.2217], ["Ge", 0.625, 0.875, 0.2217], ["Ge", 0.875, 0.625, 0.2217], ["Ge", 0.0, 0.25, 0.1773], ["Ge", 0.25, 0.0, 0.1773], ["Ge", 0.0, 0.75, 0.1773], ["Ge", 0.25, 0.5, 0.1773], ["Ge", 0.5, 0.25, 0.1773], ["Ge", 0.75, 0.0, 0.1773], ["Ge", 0.5, 0.75, 0.1773], ["Ge", 0.75, 0.5, 0.1773], ["Ge", 0.125, 0.125, 0.133], ["Ge", 0.375, 0.375, 0.133], ["Ge", 0.125, 0.625, 0.133], ["Ge", 0.375, 0.875, 0.133], ["Ge", 0.625, 0.125, 0.133], ["Ge", 0.875, 0.375, 0.133], ["Ge", 0.625, 0.625, 0.133], ["Ge", 0.875, 0.875, 0.133], ["Ge", 0.9961, 0.0028, 0.0909], ["Ge", 0.2439, 0.2567, 0.0895], ["Ge", 0.9973, 0.5009, 0.0846], ["Ge", 0.2451, 0.7467, 0.0872], ["Ge", 0.5004, 0.0021, 0.0901], ["Ge", 0.7523, 0.2491, 0.0891], ["Ge", 0.4942, 0.5049, 0.0869], ["Ge", 0.7432, 0.7548, 0.0849], ["Ge", 0.1301, 0.3772, 0.0394], ["Ge", 0.3638, 0.1199, 0.0502], ["Ge", 0.1148, 0.8791, 0.0469], ["Ge", 0.3684, 0.6288, 0.0387], ["Ge", 0.6126, 0.3599, 0.0462], ["Ge", 0.8789, 0.126, 0.0444], ["Ge", 0.6137, 0.8879, 0.0399], ["Ge", 0.8677, 0.6298, 0.037], ["Ge", 0.0293, 0.2165, 0.9989], ["Ge", 0.251, 0.9926, 0.0043], ["Ge", 0.9667, 0.7977, 0.9987], ["Ge", 0.2776, 0.4719, 0.9921], ["Ge", 0.4705, 0.2445, 0.003], ["Ge", 0.759, 0.009, 0.9963], ["Ge", 0.448, 0.8013, 0.9997], ["Ge", 0.7456, 0.4691, 0.0032], ["O", 0.1423, 0.4181, 0.6315], ["Hf", 0.19, 0.5879, 0.7643], ["O", 0.8461, 0.6008, 0.8441], ["N", 0.677, 0.6022, 0.7307], ["Ti", 0.9476, 0.0115, 0.8494], ["O", 0.2153, 0.8776, 0.719], ["Hf", 0.5788, 0.7622, 0.9033], ["Hf", 0.829, 0.9425, 0.7524], ["Hf", 0.8613, 0.9176, 0.5327], ["O", 0.7752, 0.9533, 0.8236], ["N", 0.7504, 0.0585, 0.5523], ["O", 0.0044, 0.9966, 0.9049], ["O", 0.3187, 0.2622, 0.4921], ["N", 0.15, 0.6121, 0.4754], ["Hf", 0.3224, 0.3175, 0.9167], ["O", 0.4309, 0.8491, 0.7077], ["Hf", 0.7897, 0.1923, 0.7994], ["O", 0.2104, 0.9351, 0.7948], ["O", 0.4865, 0.1637, 0.9533], ["Hf", 0.5812, 0.0844, 0.742], ["N", 0.9851, 0.9209, 0.711], ["O", 0.623, 0.1259, 0.8063], ["O", 0.0951, 0.1167, 0.847], ["O", 0.7935, 0.3628, 0.7126], ["Hf", 0.126, 0.5549, 0.537], ["O", 0.0568, 0.4637, 0.8378], ["Ti", 0.2894, 0.7556, 0.8592], ["Hf", 0.6387, 0.4278, 0.744], ["Hf", 0.33, 0.737, 0.6711], ["O", 0.4996, 0.0931, 0.6878], ["O", 0.171, 0.1089, 0.671], ["Ti", 0.1404, 0.9563, 0.6723], ["Hf", 0.2934, 0.0474, 0.8438], ["O", 0.8616, 0.2454, 0.6177], ["Ti", 0.9573, 0.3691, 0.7324], ["Hf", 0.5379, 0.5367, 0.6371], ["O", 0.4283, 0.6839, 0.8781], ["N", 0.9704, 0.2386, 0.9464], ["N", 0.3783, 0.3509, 0.9787], ["O", 0.2168, 0.6891, 0.5569], ["O", 0.4683, 0.0813, 0.865], ["O", 0.6172, 0.7722, 0.8362], ["O", 0.6972, 0.56, 0.6202], ["Hf", 0.4869, 0.6287, 0.8182], ["O", 0.7996, 0.3365, 0.4679], ["Hf", 0.8882, 0.4467, 0.8178], ["O", 0.8546, 0.8939, 0.9794], ["O", 0.9911, 0.2528, 0.6924], ["O", 0.912, 0.608, 0.6675], ["Ti", 0.0663, 0.5478, 0.6604], ["O", 0.0732, 0.72, 0.7637], ["Hf", 0.7938, 0.5457, 0.9057], ["Hf", 0.8395, 0.638, 0.5999], ["O", 0.3459, 0.5731, 0.6363], ["O", 0.0531, 0.7818, 0.9537], ["Ti", 0.0775, 0.8236, 0.8997], ["N", 0.2318, 0.4758, 0.938], ["O", 0.7874, 0.0428, 0.6582], ["Hf", 0.7906, 0.474, 0.507], ["O", 0.2743, 0.1408, 0.9035], ["O", 0.1461, 0.6831, 0.6574], ["N", 0.9687, 0.2936, 0.7858], ["Hf", 0.8119, 0.2125, 0.6737], ["O", 0.2979, 0.6456, 0.723], ["O", 0.8611, 0.149, 0.8601], ["O", 0.4337, 0.3611, 0.8748], ["N", 0.5409, 0.2085, 0.5507], ["O", 0.8156, 0.8085, 0.6049], ["O", 0.618, 0.5406, 0.8698], ["Hf", 0.4316, 0.3366, 0.5314], ["O", 0.7423, 0.3756, 0.5529], ["O", 0.6409, 0.2478, 0.6439], ["O", 0.9743, 0.9808, 0.7906], ["O", 0.9504, 0.9932, 0.4888], ["O", 0.6426, 0.2325, 0.8883], ["Hf", 0.5935, 0.3811, 0.8492], ["O", 0.8208, 0.6174, 0.5416], ["N", 0.2895, 0.204, 0.8093], ["O", 0.7629, 0.8252, 0.4941], ["O", 0.1458, 0.1046, 0.9775], ["Hf", 0.8062, 0.2549, 0.9204], ["O", 0.771, 0.8097, 0.6987], ["O", 0.2117, 0.9032, 0.8802], ["Ti", 0.0859, 0.8802, 0.7586], ["O", 0.8211, 0.3852, 0.8752], ["O", 0.5146, 0.6983, 0.6622], ["N", 0.3047, 0.679, 0.8066], ["Hf", 0.4771, 0.2566, 0.6734], ["O", 0.9779, 0.4807, 0.5006], ["Hf", 0.1315, 0.2927, 0.8222], ["Hf", 0.1705, 0.2886, 0.6769], ["Hf", 0.5691, 0.9617, 0.8278], ["Hf", 0.3711, 0.3224, 0.7737], ["O", 0.0069, 0.835, 0.5541], ["Hf", 0.8437, 0.6518, 0.7267], ["Hf", 0.7162, 0.2271, 0.5829], ["O", 0.5113, 0.4342, 0.4916], ["O", 0.6446, 0.9148, 0.7528], ["Ti", 0.5684, 0.1022, 0.9111], ["N", 0.5024, 0.4555, 0.7947], ["N", 0.0949, 0.4609, 0.7109], ["O", 0.7491, 0.7206, 0.9041], ["O", 0.9553, 0.5539, 0.9253], ["N", 0.7502, 0.4137, 0.952], ["O", 0.5357, 0.4311, 0.6858], ["N", 0.7713, 0.1164, 0.7411], ["Hf", 0.1028, 0.5182, 0.8978], ["O", 0.1332, 0.1256, 0.4614], ["O", 0.725, 0.1012, 0.95], ["Hf", 0.3545, 0.8502, 0.7666], ["O", 0.5004, 0.7331, 0.7691], ["O", 0.9541, 0.8369, 0.8588], ["O", 0.603, 0.9362, 0.8956], ["O", 0.23, 0.4219, 0.7868], ["N", 0.6748, 0.5903, 0.4679], ["O", 0.1498, 0.3193, 0.8863], ["O", 0.4497, 0.0034, 0.7768], ["Hf", 0.8706, 0.9008, 0.655], ["Hf", 0.0986, 0.1436, 0.9129], ["N", 0.3475, 0.9007, 0.9741], ["O", 0.328, 0.2942, 0.6364], ["Ti", 0.3022, 0.4393, 0.6086], ["O", 0.5315, 0.2665, 0.7389], ["O", 0.4003, 0.8835, 0.8353], ["O", 0.0243, 0.6061, 0.5924], ["O", 0.0325, 0.9195, 0.63], ["O", 0.4636, 0.4316, 0.5901], ["O", 0.9089, 0.5188, 0.7608], ["O", 0.4846, 0.96, 0.4878], ["O", 0.3105, 0.294, 0.7151], ["Hf", 0.1167, 0.7771, 0.5962], ["Hf", 0.5967, 0.0681, 0.5195], ["N", 0.1516, 0.6852, 0.8808], ["Hf", 0.8009, 0.771, 0.8383], ["O", 0.2491, 0.865, 0.6348], ["O", 0.2534, 0.4363, 0.5529], ["N", 0.7248, 0.3589, 0.7991], ["Hf", 0.5925, 0.7652, 0.7164], ["N", 0.6337, 0.1269, 0.4598], ["O", 0.5365, 0.7335, 0.9604], ["O", 0.8367, 0.7652, 0.7766]]}, "definitions": "The barrier for holes is the channel's valence edge less the insulator's, and that for electrons is the insulator's conduction edge less the channel's. By our own rule, the glass's valence edge passes over one filled level for every 20 anions, which in oxides usually puts it 0.2 to 0.7 eV under the highest, and with nitrogen can put it further. Its conduction edge passes over up to as many empty levels that are spread over fewer than ten atoms.", "run_times": ["r²SCAN and HSE06 on the channel's crystal in our DFT code (8 atoms): 44 s on 16 vCPUs (Intel Xeon).", "melt, quench and vibrations of the glass with PET-MAD, 6 runs (99 atoms): 696 to 803 s each on 4 vCPUs (Intel Xeon).", "r²SCAN relaxation of the glass in our DFT code, 6 runs (99 atoms): 232 to 465 s each on 16 vCPUs (AMD EPYC, Intel Xeon).", "levels of the glass in our DFT code, once with HSE06 and twice with dielectric-dependent PBE0, 6 runs (99 atoms): 440 to 989 s each on 16 vCPUs (AMD EPYC, Intel Xeon).", "melt and quench of the insulator on the channel with PET-MAD, 10 runs (229 atoms): 404 to 2,013 s each on 16 vCPUs (AMD EPYC, Intel Xeon).", "r²SCAN relaxation of the stack in our DFT code, 10 runs (229 atoms): 400 to 753 s each on 16 vCPUs (AMD EPYC, Intel Xeon)."]}